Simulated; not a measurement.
{"formula": "LaY3(BO3)4", "space_group": "R32", "property": "large polarons", "method": {"name": "r²SCAN, by Fröhlich's model and Feynman's solution of it, from the band masses, the Born charges and the vibrations at Γ", "program": "dft", "known_error": "In our tests on six simple semiconductors and halides, the electrons' coupling lay within 20% of the value that follows from measurements in five (listed by Devreese, arXiv:cond-mat/0004497) and was half of it in CuCl (whose measured phonon we took from memory), and holes, edges of d or f bands and compounds of Pb, Bi or Po weren't tested."}, "notes": ["Masses are in electron masses, at the polar phonons' energy from each band edge, and α is the Fröhlich coupling. The model leaves out short-range forces, which can trap a carrier whatever its α.", "The remaining notes are on the crystal's structure and ground state.", "The gap in r²SCAN is typically 20 to 30% too narrow, by our tests."], "caution": "Some of these results are doubtful; see the notes after them.", "values": {"electron_frohlich_coupling": null, "electron_polaron_binding_meV": null, "electron_polaron_mass_m_e": null, "hole_frohlich_coupling": null, "hole_polaron_binding_meV": null, "hole_polaron_mass_m_e": null, "mean_longitudinal_polar_phonon_meV": null}, "structure": {"cell": {"a": 10.147, "c": 8.536}, "sites": [["La", "3a", 0, 0, 0], ["Y", "9d", 0.5375, 0, 0], ["B", "3b", 0, 0, 0.5], ["B", "9e", 0.4609, 0, 0.5], ["O", "9e", 0.5962, 0, 0.5], ["O", "9e", 0.8646, 0, 0.5], ["O", "18f", 0.0061, 0.2018, 0.1731]], "relaxed_in": "r²SCAN", "starting_structure": "a calculated one from the Alexandria database"}, "ground_state": {"method": "r²SCAN", "program": "dft", "energy_above_hull_meV_per_atom": 45, "magnetic_order": "none"}, "notes_on_the_results": {"notes": ["A vibration at Γ is imaginary, at 41i cm⁻¹, so the crystal would distort. That vibration's kinetic energy is 42% O, 33% Y and 24% La.", "ε∞ is 3.18. What follows is for the undistorted crystal, and leaves out any vibration that stays imaginary with the long wave's own field. By the others, 1/ε∞ − 1/ε₀, as a mean over directions, is 0.247. The longitudinal polar modes that screen most lie between 4 and 170 meV. One mean stands for them only roughly. Of all this, only ε∞ counts as a value.", "Electrons, at Γ: the conductivity mass is 12, and α uses ⟨√m⟩² = 7.9. Summed over the polar modes, α is 14.02, and with a mean phonon of 44 meV the length √(ħ/2mω) is 3.3 Å. The polaron is bound by 1050 meV, and its mass is 9100. The polaron's binding and mass are unsure, since so strongly coupled a carrier may well trap itself and hop, which a large polaron's model doesn't describe. None of these numbers for the electrons counts as a value, since the crystal would distort.", "Holes, at Γ: the conductivity mass is 2.0, and α uses ⟨√m⟩² = 2.0. Summed over the polar modes, α is 7.05, and with a mean phonon of 44 meV the length √(ħ/2mω) is 6.6 Å. The polaron is bound by 361 meV, and its mass is 31. The polaron's binding and mass are unsure, since so strongly coupled a carrier may well trap itself and hop, which a large polaron's model doesn't describe. None of these numbers for the holes counts as a value, since the crystal would distort."]}, "run_times": {"this_property": ["r²SCAN DFPT Γ-point phonons, permittivity and Born charges with their ground state (20 atoms, 54 k-points, further k-points of its own for the field's response): 49 s on 16 vCPUs (Intel Xeon).", "r²SCAN single point with band energies (20 atoms, 54 k-points, bands at 56 k-points): 6 s on 16 vCPUs (AMD EPYC).", "Together these used 15 vCPU-minutes."]}}